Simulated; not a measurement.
{"formula": "C14H14N4O2", "space_group": "P2_1/c", "property": "electric field gradients and quadrupole couplings", "method": {"name": "r²SCAN+rVV10", "program": "dft", "known_error": "In our tests on 74 crystals, 83 quadrupole couplings of various elements lay typically 10% from the measured ones, and within 25% four times in five, though small ones can be far off."}, "notes": ["The gradients are for atoms at rest. Vzz is the tensor's principal value of largest size. A coupling is the size of eQVzz/h, for the isotope's tabulated quadrupole moment Q (Stone, IAEA, INDC(NDS)-0833, 2021). A site's number counts its element's sites in the structure's order.", "Our tests had no ²H, and no ¹⁴N in a molecule. Where water or a CH₃, NH₃ or NH₄ group turns, a measured coupling is an average, and can be far smaller.", "The remaining notes are on the crystal's structure and ground state.", "In a crystal of molecules, the gap in r²SCAN+rVV10 was typically 35 to 45% narrower than by G₀W₀ in our tests."], "structure": {"cell": {"a": 4.062, "b": 14.811, "c": 10.221, "beta": 101.18}, "sites": [["C", "4e", 0.0419, 0.1609, 0.4723], ["C", "4e", 0.0787, 0.0247, 0.948], ["C", "4e", 0.1708, 0.229, 0.1315], ["C", "4e", 0.2416, 0.0984, 0.552], ["C", "4e", 0.3656, 0.5554, 0.7414], ["C", "4e", 0.3767, 0.2131, 0.7178], ["C", "4e", 0.4157, 0.1246, 0.6769], ["H", "4e", 0.0952, 0.6412, 0.1255], ["H", "4e", 0.1657, 0.5244, 0.3824], ["H", "4e", 0.1438, 0.6519, 0.603], ["H", "4e", 0.1405, 0.1596, 0.1615], ["H", "4e", 0.2663, 0.0305, 0.5169], ["H", "4e", 0.293, 0.0642, 0.9979], ["H", "4e", 0.5012, 0.7379, 0.6851], ["O", "4e", 0.3791, 0.0247, 0.2755], ["N", "4e", 0.0067, 0.2462, 0.5101], ["N", "4e", 0.1556, 0.5855, 0.6322]], "relaxed_in": "r²SCAN+rVV10", "starting_structure": "a measured one from the Crystallography Open Database"}, "values": {"sites": {"C1": {"Vzz_1e21_V_per_m2": 3.17, "asymmetry": 0.63}, "C2": {"Vzz_1e21_V_per_m2": 2.77, "asymmetry": 0.41}, "C3": {"Vzz_1e21_V_per_m2": 3.07, "asymmetry": 0.67}, "C4": {"Vzz_1e21_V_per_m2": 3.41, "asymmetry": 0.1}, "C5": {"Vzz_1e21_V_per_m2": 3.23, "asymmetry": 0.35}, "C6": {"Vzz_1e21_V_per_m2": 2.97, "asymmetry": 0.09}, "C7": {"Vzz_1e21_V_per_m2": 3.2, "asymmetry": 0.41}, "H1": {"Vzz_1e21_V_per_m2": 2.77, "asymmetry": 0.08, "isotope": "2H", "quadrupole_coupling_size_MHz": 0.191, "highest_NQR_line_MHz": 0.147}, "H2": {"Vzz_1e21_V_per_m2": 2.65, "asymmetry": 0.06, "isotope": "2H", "quadrupole_coupling_size_MHz": 0.183, "highest_NQR_line_MHz": 0.14}, "H3": {"Vzz_1e21_V_per_m2": 2.85, "asymmetry": 0.22, "isotope": "2H", "quadrupole_coupling_size_MHz": 0.197, "highest_NQR_line_MHz": 0.158}, "H4": {"Vzz_1e21_V_per_m2": 2.69, "asymmetry": 0.08, "isotope": "2H", "quadrupole_coupling_size_MHz": 0.186, "highest_NQR_line_MHz": 0.143}, "H5": {"Vzz_1e21_V_per_m2": 2.89, "asymmetry": 0.04, "isotope": "2H", "quadrupole_coupling_size_MHz": 0.2, "highest_NQR_line_MHz": 0.152}, "H6": {"Vzz_1e21_V_per_m2": 2.73, "asymmetry": 0.06, "isotope": "2H", "quadrupole_coupling_size_MHz": 0.188, "highest_NQR_line_MHz": 0.144}, "H7": {"Vzz_1e21_V_per_m2": 2.81, "asymmetry": 0.07, "isotope": "2H", "quadrupole_coupling_size_MHz": 0.194, "highest_NQR_line_MHz": 0.149}, "O": {"Vzz_1e21_V_per_m2": -14.8, "asymmetry": 0.26, "isotope": "17O", "quadrupole_coupling_size_MHz": 9.16, "highest_NQR_line_MHz": 2.71}, "N1": {"Vzz_1e21_V_per_m2": -9.17, "asymmetry": 0.33, "Vzz_axis": "at 58° to its shortest bond (to C)", "isotope": "14N", "quadrupole_coupling_size_MHz": 4.53, "highest_NQR_line_MHz": 3.77}, "N2": {"Vzz_1e21_V_per_m2": -6.95, "asymmetry": 0.42, "Vzz_axis": "at 89° to the line to its nearest atom, an H", "isotope": "14N", "quadrupole_coupling_size_MHz": 3.44, "highest_NQR_line_MHz": 2.94}}}, "ground_state": {"method": "r²SCAN+rVV10", "program": "dft", "energy_above_hull_meV_per_atom": 187, "magnetic_order": "none"}, "notes_on_the_results": {"notes": ["By Löwdin's projections, N1's p orbital along the axis of Vzz holds 1.59 electrons, and the two across it 1.15 each on average; N2's p orbital along the axis of Vzz holds 1.60 electrons, and the two across it 1.24 each on average. These counts move charge from anions to cations, so they compare only between sites with like neighbours, and to about 0.03 electron. In our tests such counts followed large changes of a gradient, but not always those of about 10%.", "The remaining notes are on the crystal's structure and ground state.", "Its volume ends 7% smaller than in the measured structure from which it began. The calculation leaves out thermal and zero-point expansion."]}, "run_times": {"this_property": ["r²SCAN+rVV10 single point with electric field gradients (68 atoms, 72 k-points): 34 s on 16 vCPUs (Intel Xeon).", "r²SCAN+rVV10 single point (68 atoms, 72 k-points): 51 s on 16 vCPUs (Intel Xeon).", "Together these used 23 vCPU-minutes."]}}